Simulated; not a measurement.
{"formula": "RhIrGe2", "space_group": "Pmn2_1", "property": "optical response and colour of a metal", "method": {"name": "r²SCAN", "program": "dft", "known_error": "In our tests on 21 metals, its reflectance near 633 nm missed the measured one by 4 percentage points in the median, but by 19 to 28 in copper, TiN and AuAl₂, and in an earlier test by 38 in VN."}, "notes": ["The spectrum is that of independent particles, without local fields or spin–orbit coupling. The free electrons' damping isn't calculated, but taken as 0.1 eV. The transitions between bands are smeared by 0.1 eV, and their lifetimes, which would smooth peaks and dips, are left out.", "A reflectance is a flat surface's at normal incidence, and the colour is that of its mirror reflection in daylight. They and ε are means over polarisations. The film is free-standing and has that mean ε, and the sunlight is AM1.5G. The sphere is far smaller than the wavelength, and a value for a range is a mean over photon energy.", "The lowest plasmon is taken as the first energy at which ε₁ rises through zero with an ε₂ under 2, or under 5 if that zero is sharp. The strongest peak of energy loss can lie far higher. Over 8 eV ε₁ often grazes zero, so the plasmon can be many eV wide, and another zero could have counted. Its energy hasn't been tested against measurement."], "structure": {"cell": {"a": 3.466, "b": 5.615, "c": 6.323}, "sites": [["Rh", "2a", 0, 0.2469, 0], ["Ir", "2a", 0, 0.7461, 0.0862], ["Ge", "2a", 0, 0.0566, 0.366], ["Ge", "2a", 0, 0.5561, 0.7201]], "relaxed_in": "r²SCAN", "starting_structure": "a calculated one from the Open Quantum Materials Database"}, "values": {"unscreened_plasma_energy_of_free_electrons_eV": 4.7, "least_unscreened_plasma_energy_over_polarisations_eV": 3.02, "polarisation_of_plasmon_and_onset": "along a", "lowest_plasmon_eV": 20.92, "interband_onset_eV": null, "reflectance_percent": {"450 nm": 48, "550 nm": 46, "633 nm": 47, "650 nm": 46}, "permittivity_at_633_nm": {"ε1": 10, "ε2": 17}, "interband_ε2": {"0.5 eV": 17, "0.75 eV": 11, "1 eV": 9.4, "1.25 eV": 9.4, "1.5 eV": 11, "2 eV": 17, "3 eV": 13, "5 eV": 12}, "colour_CIELAB": {"L*": 74, "a*": 0, "b*": -1, "C*": 1}, "sunlight_absorbed_by_an_opaque_piece_percent": 51, "daylight_through_a_10_nm_film_percent": 26, "width_of_hyperbolic_range_eV": 0.26, "absorption_of_a_small_sphere_in_water_um2_per_um3": {"400 to 700 nm": 12, "700 to 1350 nm": 5.9}, "mean_interband_ε2_from_800_to_2500_nm": 11}, "ground_state": {"method": "r²SCAN", "program": "dft", "energy_above_hull_meV_per_atom": 0, "magnetic_order": "none"}, "notes_on_the_results": {"notes": ["The free electrons' plasma energy is 4.70 eV (6.2 along a, 3.0 along b and 4.3 along c). The plasmon is given for light polarised along a, where the crystal conducts best. That polarisation's ε₁ first rises through zero at 1.45 eV, but with an ε₂ of 10 that is too damped to count as a plasmon. The lowest zero that is sharp, or has little loss, is the plasmon at 20.92 eV.", "Up to 8 eV, the mean ε₂ of the transitions between bands has a local peak of 17 at 2.5 eV. For light polarised along a, the ε₂ of the transitions between bands is already over 1 at 0.3 eV, the lowest energy that is looked at, so no onset is given. A clear window, in which it stays under 1 just above the plasmon, is looked for only where the plasmon lies under 5 eV.", "At 633 nm, depending on the polarisation, it reflects 49% along a, 41% along b and 50% along c, a contrast of 9 points.", "Between 0.5 and 5 eV, a small sphere of it in water absorbs with its most prominent peak at 1.37 eV, where its cross-section for each volume is 7.8 μm² per μm³ and ε is −3.1 + 9.8i for the polarisation that absorbs most. By 5 eV that cross-section has risen further, to 33. The sphere's plasmon needs ε₁ near −3.5 and a small ε₂.", "From 0.95 eV to 1.21 eV the crystal is hyperbolic: ε₁ is negative for one polarisation and positive for another, and in both larger in size than ε₂. The loss matters least at 1.03 eV, where ε is −21 + 13i along a, 8.8 + 5.5i along b and 2.8 + 15i along c. Its lower end is set by the positive ε₁, and just beyond it ε is 5.8 + 5.9i along b. Its upper end is set by the negative ε₁, and just beyond it ε is −10 + 10i along a."]}, "run_times": {"this_property": ["r²SCAN single point with independent-particle optics (8 atoms, 480 k-points, 240-point k-mesh for the optics, 122 bands, k·p interpolation between the k-points): 1.8 min on 4 vCPUs (AMD EPYC)."]}}